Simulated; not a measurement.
{"formula": "CuGe12Si16P3", "space_group": "P1", "property": "relaxed structure and formation energy", "method": {"name": "r²SCAN", "program": "dft", "known_error": "On alloys and other crystals with few anions or none in our tests, it missed measured formation enthalpies by 0.05 eV per atom and volumes by 1.5% on average. Its competing phases and elements may have used one too. Put on one zero, their energies agreed within 0.13 meV per atom in nine of ten, but about one magnetic run in fifty ended in another state."}, "notes": ["A learned potential took the relaxation's first steps, and DFT finished it. No distortion of lower symmetry was looked for, except any that an order of spins or orbitals brings, so the crystal may be unstable against one.", "The hull is built from a list of measured and predicted phases of these elements, in the same method. Most of those were relaxed by a learned potential and then loosely by DFT, which in a few left the potential's cell as it was.", "In our tests the cohesive energies of 22 transition metals missed by 0.4 eV per atom on average, and a compound carries its elements' errors in proportion.", "A label such as Ge1 counts that element's sites, in the structure's order.", "Our list of phases has no other structure of this formula, so none was compared.", "In an intermetallic compound, boride, carbide or silicide of a transition metal, the gap in r²SCAN can be too wide as well as too narrow."], "caution": "Some of these results are doubtful; see the notes after them.", "structure": {"cell": {"a": 6.719, "b": 10.271, "c": 10.274, "alpha": 81.73, "beta": 83.77, "gamma": 70.95}, "sites": [["Cu", "1a", 0.0025, 0.0008, -0.0011], ["Ge", "1a", 0.3537, 0.8012, 0.3449], ["Ge", "1a", 0.3541, 0.6704, 0.7226], ["Ge", "1a", 0.3643, 0.2878, 0.852], ["Ge", "1a", 0.486, 0.1821, 0.4218], ["Ge", "1a", 0.4929, 0.5605, 0.2978], ["Ge", "1a", 0.4986, 0.0463, 0.8004], ["Ge", "1a", 0.8581, 0.6127, 0.9139], ["Ge", "1a", 0.8601, 0.3513, 0.6588], ["Ge", "1a", 0.8801, 0.9806, 0.8011], ["Ge", "1a", 0.9755, 0.3707, 0.8706], ["Ge", "1a", 0.9828, 0.1142, 0.605], ["Ge", "1a", 0.9866, 0.5002, 0.486], ["Si", "1a", 0.3584, 0.0408, 0.5968], ["Si", "1a", 0.359, 0.5483, 0.0939], ["Si", "1a", 0.3618, 0.168, 0.2119], ["Si", "1a", 0.3629, 0.4191, 0.4711], ["Si", "1a", 0.4845, 0.4311, 0.6757], ["Si", "1a", 0.4899, 0.8114, 0.5496], ["Si", "1a", 0.5006, 0.312, 0.0503], ["Si", "1a", 0.5027, 0.9304, 0.1684], ["Si", "1a", 0.861, 0.7349, 0.5354], ["Si", "1a", 0.8641, 0.1051, 0.3976], ["Si", "1a", 0.8716, 0.8633, 0.153], ["Si", "1a", 0.8713, 0.4782, 0.2801], ["Si", "1a", 0.9752, 0.8718, 0.36], ["Si", "1a", 0.9745, 0.7547, 0.7368], ["Si", "1a", 0.9838, 0.6295, 0.1183], ["Si", "1a", 0.9862, 0.2481, 0.2291], ["P", "1a", 0.3529, 0.9194, 0.9779], ["P", "1a", 0.4792, 0.6939, 0.9305], ["P", "1a", 0.8644, 0.2235, 0.0376]], "relaxed_in": "r²SCAN", "before_relaxation": {"source": "a calculated one from the Open Quantum Materials Database", "space_group": "P1", "cell": {"a": 6.771, "b": 10.349, "c": 10.352, "alpha": 81.74, "beta": 83.77, "gamma": 70.93}, "sites": [["Cu", "1a", 0, 0, 0], ["Ge", "1a", 0.3523, 0.8018, 0.3453], ["Ge", "1a", 0.3541, 0.6709, 0.7219], ["Ge", "1a", 0.3649, 0.2881, 0.8524], ["Ge", "1a", 0.4863, 0.1823, 0.4217], ["Ge", "1a", 0.4937, 0.5603, 0.2975], ["Ge", "1a", 0.4978, 0.0455, 0.8004], ["Ge", "1a", 0.8583, 0.6134, 0.9139], ["Ge", "1a", 0.8601, 0.3518, 0.6583], ["Ge", "1a", 0.8808, 0.9796, 0.8011], ["Ge", "1a", 0.9744, 0.3706, 0.8716], ["Ge", "1a", 0.9823, 0.1137, 0.6039], ["Ge", "1a", 0.987, 0.5008, 0.4845], ["Si", "1a", 0.3578, 0.0408, 0.5965], ["Si", "1a", 0.3581, 0.5482, 0.094], ["Si", "1a", 0.3616, 0.1679, 0.2114], ["Si", "1a", 0.3633, 0.4195, 0.4714], ["Si", "1a", 0.4848, 0.4312, 0.6754], ["Si", "1a", 0.4907, 0.8124, 0.5495], ["Si", "1a", 0.4999, 0.3125, 0.0511], ["Si", "1a", 0.5023, 0.9304, 0.1684], ["Si", "1a", 0.8612, 0.7353, 0.5345], ["Si", "1a", 0.8645, 0.1052, 0.3963], ["Si", "1a", 0.8698, 0.8622, 0.1538], ["Si", "1a", 0.8732, 0.4768, 0.2788], ["Si", "1a", 0.9734, 0.8723, 0.36], ["Si", "1a", 0.9738, 0.7542, 0.7354], ["Si", "1a", 0.9838, 0.6292, 0.1188], ["Si", "1a", 0.9866, 0.2478, 0.2287], ["P", "1a", 0.3521, 0.9184, 0.9787], ["P", "1a", 0.4788, 0.6938, 0.9314], ["P", "1a", 0.8629, 0.2234, 0.0384]]}}, "values": {"formation_energy_eV_per_atom": 0.019, "energy_above_hull_meV_per_atom": 70, "cohesive_energy_eV_per_atom": 4.21, "band_gap_eV": 0.25, "gap_is_direct": false, "least_direct_gap_eV": 0.44, "density_g_per_cm3": 3.71, "volume_Å3_per_atom": 20.68, "magnetic_order": "none", "dimensions_of_bonding": 3, "is_polar": true, "nearest_neighbours_Å": {"Cu–P": 2.22, "Cu–Si": 2.27, "Si–P": 2.29, "P–P": 2.3, "Cu–Ge": 2.33, "Si–Si": 2.33, "Ge–P": 2.35, "Ge–Si": 2.37}, "neighbours": {"Cu": "2 P at 2.22 and 2.25 Å, 1 Si at 2.27 Å and 1 Ge at 2.33 Å [CuP₂SiGe tetrahedron, angles 105 to 116°]", "Ge1, Ge5 and Ge12": "3 Si at 2.38 to 2.41 Å and 1 Ge at 2.44 Å", "Ge2": "3 Si (1 at 2.41, 1 at 2.42 and 1 at 2.43 Å) and 1 P at 2.45 Å [GeSi₃P tetrahedron]", "Ge3 and Ge11": "2 Si at 2.38 to 2.41 Å and 2 Ge at 2.43 to 2.46 Å", "Ge4": "4 Si (1 at 2.40, 2 at 2.41 and 1 at 2.43 Å) [tetrahedron]", "Ge6": "1 P at 2.40 Å, 1 Si at 2.40 Å and 2 Ge at 2.43 and 2.46 Å", "Ge7": "2 Si at 2.39 and 2.40 Å, 1 P at 2.40 Å and 1 Ge at 2.44 Å", "Ge8": "1 Si at 2.38 Å and 3 Ge (1 at 2.43 and 2 at 2.44 Å)", "Ge9": "1 Cu at 2.33 Å, 1 Si at 2.37 Å and 2 Ge at 2.43 and 2.44 Å", "Ge10": "1 P at 2.35 Å and 3 Ge (2 at 2.44 and 1 at 2.46 Å)", "Si1, Si4, Si5 and Si14": "1 Si at 2.33 to 2.37 Å and 3 Ge at 2.37 to 2.43 Å", "Si2, Si7 and Si8": "1 P at 2.31 to 2.34 Å, 2 Si at 2.34 to 2.40 Å and 1 Ge at 2.40 to 2.41 Å", "Si3": "3 Si (2 at 2.38 and 1 at 2.40 Å) and 1 Ge at 2.43 Å", "Si6, Si10 and Si12": "2 Si at 2.33 to 2.36 Å and 2 Ge at 2.38 to 2.42 Å", "Si9, Si13 and Si15": "3 Si at 2.33 to 2.38 Å and 1 Ge at 2.39 to 2.40 Å", "Si11": "1 Cu at 2.27 Å and 3 Si (1 at 2.33 and 2 at 2.34 Å)", "Si16": "1 P at 2.29 Å and 3 Si (1 at 2.35, 1 at 2.36 and 1 at 2.38 Å)", "P1": "1 Cu at 2.22 Å, 1 P at 2.30 Å, 1 Si at 2.33 Å and 1 Ge at 2.40 Å", "P2": "1 P at 2.30 Å, 1 Si at 2.34 Å and 2 Ge at 2.40 and 2.45 Å", "P3": "1 Cu at 2.25 Å, 2 Si at 2.29 and 2.31 Å and 1 Ge at 2.35 Å [PCuSi₂Ge tetrahedron, angles 105 to 116°]"}, "lowest_mixture_of_other_formulas": [{"formula": "Si", "share_of_atoms": 0.438}, {"formula": "Ge", "share_of_atoms": 0.375}, {"formula": "CuSi2P3", "space_group": "Cc", "share_of_atoms": 0.188, "formation_energy_eV_per_atom": -0.275, "structure_is_from": "Alexandria"}], "energy_above_that_mixture_meV_per_atom": 70}, "notes_on_the_results": {"notes": ["With a gap as narrow as this crystal's, r²SCAN can put the wrong valley lowest, as it does in Ge.", "The formation energy is relative to fcc Cu, diamond Ge, diamond Si and black P (measured enthalpies usually start from red P or else from white P, which lies higher).", "No moments survive from a start with parallel spins.", "The band gap is indirect, from Γ to the zone-boundary point k = (0.5, 0, 0). The least direct gap lies at Γ. Here k is in the reciprocal axes of the conventional cell."]}, "run_times": {"relaxation_and_ground_state": ["The learned potential PET-MAD, first guess at the structure, which DFT may not use (32 atoms): 15 s on 4 vCPUs (Intel Xeon).", "r²SCAN single point, 3 runs (32 atoms): from 46 s (24 k-points, light settings) to 4.4 min (96 k-points) on 4 vCPUs, summing to 8.8 min.", "r²SCAN single point (32 atoms, 72 k-points): 4 s on one H100 GPU.", "r²SCAN single point (32 atoms, 24 k-points, spin-polarised, light settings): 33 s on 16 vCPUs (AMD EPYC).", "r²SCAN relaxation (32 atoms, 40 k-points, 7 steps): 71 s on 16 vCPUs (AMD EPYC).", "r²SCAN single point with band energies, 2 runs (32 atoms, 40 k-points): 44 s (bands at 30 k-points) and 1.8 min (bands at 129 k-points) on 16 vCPUs (AMD EPYC).", "r²SCAN single point with band energies (32 atoms, 40 k-points, bands at 59 k-points): 5 s on one H100 GPU.", "Together these used 1.7 vCPU-hours and 9 s of an H100."]}}